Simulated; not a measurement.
{"formula": "TaNb2B4", "space_group": "Immm", "property": "surface energy and work function", "of": {"face": "(0 0 1)", "termination": "Nb, with B at 0.75 Å beneath it as cut"}, "method": {"name": "r²SCAN on a slab", "program": "dft", "known_error": "In our r²SCAN tests, work functions were 0.2 eV too low on average and up to 0.7 (37 faces of 16 crystals), and five elements' mean surface energies within 21% of measurement; compounds' are untested."}, "notes": ["The surface stress is rough: in our test on one face of a metal, it went from 0.8 to 1.9 N/m with the mesh and the thickness.", "The cut breaks 38.7 Nb–Nb (2.92 Å) and 19.3 Nb–B (2.58 Å) bonds per nm², for the two new faces together.", "The slab is bare and stoichiometric. A learned potential (PET-OMat) chose its cut and starting positions, from which r²SCAN relaxed it. A reconstruction may have been missed, and no other thickness was tried.", "The values leave out spin–orbit coupling."], "structure": {"cell": {"a": 3.141, "b": 3.292, "c": 14.081}, "sites": [["Ta", "2a", 0, 0, 0], ["Nb", "4j", 0.5, 0, 0.1849], ["B", "4i", 0, 0, 0.436], ["B", "4j", 0.5, 0, 0.3683]], "relaxed_in": "r²SCAN", "starting_structure": "a calculated one from the Open Quantum Materials Database", "slab": {"atoms": 14, "thickness_A": 14.1, "surface_cell": {"a": 3.14, "b": 3.29, "gamma": 90.0}}}, "values": {"surface_energy_J_per_m2": 3.2, "work_function_eV": 3.96, "tensile_surface_stress_averaged_over_directions_N_per_m": 4.7, "outer_atoms_move_out_from_slab_middle_A": {"Nb": -0.06}}, "ground_state": {"method": "r²SCAN", "program": "dft", "energy_above_hull_meV_per_atom": 15, "magnetic_order": "none"}, "run_times": {"this_property": ["The learned potential PET-OMat, first guess at the structure, which DFT may not use (7 atoms): 7 s on 4 vCPUs (Intel Xeon).", "The learned potential PET-OMat, screening and relaxations of candidate slabs, 3 runs (at most 112 atoms): from 36 s (1 face) to 2.5 min (14 faces) on 16 vCPUs (AMD EPYC), summing to 4.0 min.", "r²SCAN relaxation in a fixed cell (14 atoms, 132 k-points, cell with vacuum, 5 steps): 18 s on 4 vCPUs (AMD EPYC 9R45).", "r²SCAN single point, 2 runs: 75 s (14 atoms, 306 k-points, cell with vacuum) and 2.5 min (7 atoms, 3,060 k-points) on 4 vCPUs (AMD EPYC 7R43).", "r²SCAN relaxation in a fixed cell, 4 runs (cell with vacuum): from 13 s (28 atoms, 55 k-points, 5 steps) to 76 s (56 atoms, 36 k-points, 8 steps) on 16 vCPUs, summing to 3.8 min.", "r²SCAN single point, 7 runs: from 24 s (7 atoms, 3,024 k-points) to 79 s (56 atoms, 72 k-points, cell with vacuum) on 16 vCPUs (Intel Xeon), summing to 6.3 min.", "Together these used 4.0 vCPU-hours.", "These runs were for 5 cuts of its faces together."]}}